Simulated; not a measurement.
{"formula": "La6P2Te3Se", "space_group": "C2/m", "property": "relaxed structure and formation energy", "method": {"name": "r²SCAN+rVV10", "program": "dft"}, "notes": ["A learned potential took the relaxation's first steps, and DFT finished it. No distortion of lower symmetry was looked for, except any that an order of spins or orbitals brings, so the crystal may be unstable against one.", "The values with spin–orbit coupling rest on a further run, with no atom moved. All the others leave it out.", "The hull is built from a list of measured and predicted phases of these elements, in the same method. Most of those were relaxed by a learned potential and then loosely by DFT, which in a few left the potential's cell as it was.", "The states at the Fermi level are averaged over about 0.1 eV.", "A label such as La1 counts that element's sites, in the structure's order.", "Our list of phases has no other structure of this formula, so none was compared."], "values": {"formation_energy_eV_per_atom": -1.972, "energy_above_hull_meV_per_atom": 0, "cohesive_energy_eV_per_atom": 5.53, "band_gap_eV": 0.0, "states_at_fermi_level_per_eV_per_atom": 0.39, "unenhanced_sommerfeld_coefficient_mJ_per_K2_per_mol_of_atoms": 0.93, "density_g_per_cm3": 6.13, "volume_Å3_per_atom": 30.63, "magnetic_order": "none", "formation_energy_with_spin_orbit_eV_per_atom": -1.969, "band_gap_with_spin_orbit_eV": 0.0, "states_at_fermi_level_with_spin_orbit_per_eV_per_atom": 0.39, "dimensions_of_bonding": 3, "is_polar": false, "nearest_neighbours_Å": {"La–P": 2.93, "La–Se": 3.05, "La–Te": 3.22}, "neighbours": {"La1": "2 P at 2.96 Å, 1 Se at 3.09 Å, 3 Te (1 at 3.24 and 2 at 3.29 Å) and 3 La (1 at 4.04 and 2 at 4.13 Å) [LaP₂SeTe₃ octahedron, angles 83 to 95°]", "La2": "3 P (1 at 2.97 and 2 at 2.99 Å), 3 Te at 3.30 Å and 3 La (1 at 4.04 and 2 at 4.05 Å) [LaP₃Te₃ octahedron, angles 82 to 95°]", "La3": "1 P at 2.93 Å, 2 Se at 3.05 Å and 3 Te (2 at 3.22 and 1 at 3.28 Å) [LaPSe₂Te₃ octahedron, angles 84 to 94°]", "P": "6 La at 2.93 to 2.99 Å", "Te1": "6 La (4 at 3.22 and 2 at 3.30 Å)", "Te2": "6 La at 3.24 to 3.30 Å", "Se": "6 La (4 at 3.05 and 2 at 3.09 Å)"}, "lowest_mixture_of_other_formulas": [{"formula": "La2PTe", "space_group": "R-3m", "share_of_atoms": 0.375, "formation_energy_eV_per_atom": -1.913, "structure_is_from": "Alexandria"}, {"formula": "La6PTe5", "space_group": "C2/m", "share_of_atoms": 0.375, "formation_energy_eV_per_atom": -1.871, "structure_is_from": "Alexandria"}, {"formula": "La3PSe2", "space_group": "C2/m", "share_of_atoms": 0.25, "formation_energy_eV_per_atom": -2.187, "structure_is_by_analogy": true}], "energy_above_that_mixture_meV_per_atom": -6}, "structure": {"cell": {"a": 19.432, "b": 4.371, "c": 8.96, "beta": 105.01}, "sites": [["La", "4i", 0.1646, 0, 0.6086], ["La", "4i", 0.1749, 0, 0.0644], ["La", "4i", 0.4894, 0, 0.2577], ["P", "4i", 0.3331, 0, 0.1669], ["Te", "2a", 0, 0, 0], ["Te", "4i", 0.3361, 0, 0.6666], ["Se", "2c", 0, 0, 0.5]], "relaxed_in": "r²SCAN+rVV10", "before_relaxation": {"source": "a calculated one from the Alexandria database", "space_group": "C2/m", "cell": {"a": 19.494, "b": 4.377, "c": 8.99, "beta": 105.2}, "sites": [["La", "4i", 0.1647, 0, 0.6091], ["La", "4i", 0.1751, 0, 0.0641], ["La", "4i", 0.4891, 0, 0.2576], ["P", "4i", 0.3329, 0, 0.1667], ["Te", "2a", 0, 0, 0], ["Te", "4i", 0.3361, 0, 0.6668], ["Se", "2c", 0, 0, 0.5]]}}, "notes_on_the_results": {"notes": ["Through its 2 P, 3 Te and 1 Se, La1 shares edges with 12 La, and corners with 6 La (La–P/Se/Te–La 176 to 180°). Through its 3 P and 3 Te, La2 shares edges with 12 La, and corners with 6 La (La–P/Te–La 176 to 180°). Through its 1 P, 3 Te and 2 Se, La3 shares edges with 12 La, and corners with 6 La (La–P/Se/Te–La 177 to 180°).", "The formation energy is relative to double hcp La, black P (measured enthalpies usually start from red P or else from white P, which lies higher), trigonal Te and trigonal Se.", "No lower state came from starting with parallel spins."], "on_the_method": {"known_error": "On compounds with a large volume per atom in our tests, it missed measured formation enthalpies by 0.06 eV per atom and volumes by 1.7% on average. Its competing phases and elements may have used any of our builds. Put on one zero, their energies agreed within 0.13 meV per atom in nine of ten, but about one magnetic run in fifty ended in another state."}}, "run_times": {"relaxation_and_ground_state": ["The learned potential PET-MAD, first guess at the structure, which DFT may not use (12 atoms): 10 s on 4 vCPUs (AMD EPYC).", "r²SCAN+rVV10 single point (12 atoms, 24 k-points, spin-polarised): 23 s on 4 vCPUs (AMD EPYC).", "r²SCAN+rVV10 single point, 4 runs (12 atoms): from 9 s (96 k-points, light settings) to 20 s (288 k-points) on 16 vCPUs (AMD EPYC), summing to 58 s.", "r²SCAN+rVV10 relaxation (12 atoms, 120 k-points, 5 steps): 20 s on 16 vCPUs (AMD EPYC).", "r²SCAN+rVV10 single point with band energies (12 atoms, 135 k-points, bands at 196 k-points): 26 s on 16 vCPUs (AMD EPYC).", "r²SCAN+rVV10 single point with density of states (12 atoms, 80 k-points, 640-point k-mesh for the density of states): 22 s on 16 vCPUs (AMD EPYC).", "r²SCAN+rVV10+SOC single point with density of states (12 atoms, 80 k-points, 640-point k-mesh for the density of states): 1.8 min on 16 vCPUs (AMD EPYC).", "Together these used 64 vCPU-minutes."]}}